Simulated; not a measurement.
{"title": "Selective deposition: binding and first reactions of SiMe₃(NMe₂) [(dimethylamino)trimethylsilane] on bare Ru(0001)", "notation": "A star marks what is bound to the surface. Me is methyl and NMe₂ is dimethylamido.", "series": [{"series": "Selective deposition: SiMe₃(NMe₂) [(dimethylamino)trimethylsilane] on each surface", "what_changes": "the surface"}, {"series": "Selective deposition: each inhibitor on bare Ru(0001)", "what_changes": "the inhibitor"}], "method": {"slab": "The slab was cut from the bulk crystal, with 4 atomic layers. The lowest 2 are held at the bulk's places. For this record DFT relaxed all but the 32 held atoms of the slab's 64 (Ru₆₄), in a periodic cell of 10.79 by 10.79 Å at 120° (1.01 nm²) that is 27.5 Å high.", "dft": "Plane-wave PAW DFT, with a cutoff of 510 eV (around which the plane waves fade out), a 3×3 mesh of k-points shifted from Γ by 0.5 and 0.5 of a step, Gaussian smearing of 0.2 eV and a dipole correction. Each gas is one molecule in a box, at the same cutoff. Structures were converged on r²SCAN+rVV10's own forces, to 0.03 eV/Å unless a doubt says otherwise, by our optimiser, in which a learned potential only chooses the next point. Each energy is then a single point with a search for lower electronic states, magnetic ones included. The values in optB88-vdW, rev-vdW-DF2 and RPBE are such single points on r²SCAN+rVV10's structures, and not those methods' own minima or saddles. RPBE has no dispersion term, so can put a state that dispersion binds, as it does a large adsorbed molecule, far too high.", "search_for_poses": "Poses of the whole molecule were proposed by the learned potential PET-MAD-S 1.6.0 and another learned potential, from 240 starts and by brief heating. DFT relaxed 6 of the lowest. The bound state is the lowest that stayed whole, of those and of the reactions' own starts, and a lower one may exist.", "search_for_reactions": "The sorts of reaction were chosen by rule, from the molecule's groups and the face's sites. Each was searched with the potential PET-MAD (PET-MAD-S 1.6, learned from r²SCAN without spin), with D3(BJ) added, from many docked starts at a few sites of each kind and from the lowest poses, by climbing from half-made bonds and by driving them. DFT followed the likeliest paths of the likeliest sorts, going by their tops and by how firmly their products are held. A product is its own path's, where one was joined, and a lower one may lie at another site. A saddle has a negative curvature in DFT, and was followed down on both sides. No barrier was searched for between the gas, the bound state and a path's own start. A lower path, or another reaction altogether, may exist.", "warnings": "The optimiser's points go through the program's interface for dynamics, which can warn of a trajectory's energy whenever the search jumps to an unrelated structure. A real change of electronic state at a given structure shows against its single point, and is then listed as a doubt.", "states": "All of these are r²SCAN+rVV10's, unless a key names another method. An atom's number is its place in the cell, and a bonded neighbour is any atom within about 1.3 times the sum of the covalent radii, which at a saddle can be a mere contact. Energies count from the surface before the step, with any arriving gas far away. An imaginary wavenumber is from DFT's curvature along a direction that the optimiser's model gave, so its size is a lower limit. Where a molecule has no bound empty level, its LUMO is a state of its box. A d band's centre is taken from 10 eV below the Fermi level to 5 eV above. The dipole is the whole cell's, and is positive where its positive end is on top. Lists of vibrations hold the other atoms still, and so can give a smaller imaginary one. Positions are those of the molecule and the atoms that hold it, with the vacuum along +z."}, "known_errors": ["This method's transition states missed our check against measurements: r²SCAN+rVV10 put 18 of 19, mostly of small molecules on silicon and metals, lower against the gas than experiments do, and was off by 0.38 eV on average (76% of their mean size, or 3.7 decades in a rate at 250 °C), and rev-vdW-DF2 by 0.30 eV (59%). A second check judged r²SCAN+rVV10's mean errors by pass marks that we fixed beforehand. Its measurements are mostly of small molecules, and its desorptions mostly of weakly bound ones, near 200 K. The 55 free-energy barriers to desorption from metals were 22% off, mostly too high, which passes, but is no better than guessing one value for all (rev-vdW-DF2 was 30% off, mostly too low, and misses). Without Au and Ag r²SCAN+rVV10's error is 32%, which would miss. The 31 on bare oxides and graphite were 18% off, which passes (rev-vdW-DF2 was 29% off, and misses). The 20 prefactors of desorption were 1.5 decades off, mostly too high, which only just passes, but is no better than guessing one value for all. The 16 free-energy barriers to a first reaction on metals were 26% off, mostly too low, which misses (rev-vdW-DF2 was 26% off, mostly too low, and misses). The 14 free-energy barriers to a layer's decomposition on metals were 51% off, mostly too high, which misses, and is no better than guessing one value for all (rev-vdW-DF2 was 50% off, and misses). The worst was four times too high, in a perfect layer that left its fragments no free site, and 3 more layers gave no value. The 10 chances that a precursor reacts at a collision were 4.2 decades off, too high in 8, which misses, and is no better than guessing one value for all (rev-vdW-DF2 was 4.0 decades off, too high in 8, and misses). About half of those references are our estimates from the dose that saturates a face, whereas the calculation is for its best site. The 12 chances that H₂ or CH₄ reacts at a collision with a metal were 1.6 decades off, too high in 12, which passes (rev-vdW-DF2 was 1.0 decades off, too high in 10, and passes). The 43 full layers' densities were 27% off, which misses. On metals the outcome was right for 42 of 43 molecules that react on heating, and 18 of 27 that leave whole, which misses. Another 5 of its slowest cases hadn't ended. No rate was checked for a precursor of Mo, Ru or Hf, on a native oxide, or for any precursor on a layer.", "In r²SCAN+rVV10, 39 bound states moved by 0.02 eV on average (1% of the binding), and by 0.2 eV at most. The tops of 34 fastest reactions moved by 0.11 eV (11% of the barrier): four were lower by 0.1 to 0.5 eV, and three were higher, the worst by 0.8 and 1.2 eV. Once a slower reaction's top fell by 0.5 eV, which made it the fastest. Both searches share their potentials and their rules for sites, so they can miss the same path.", "Outside the rates, energies are electronic ones, extrapolated to no smearing, with no zero-point, thermal or entropy terms and no spin–orbit coupling. They hold for this slab and coverage, and the slab's size wasn't varied for this case.", "The face is one ideal slab, without steps, defects or impurities other than any that its description names, and it carries one such molecule in each cell.", "These are calculated steps on ideal slabs, and no forecast of whether or where a film grows, even where the methods agree. A rule that we built on such steps called 22 of 50 published cases of selective deposition rightly (44%), where always saying “no selectivity” gets 25."], "binding": {"value": {"quantity": "adsorption energy, which is negative where it binds. With its sign turned it's the barrier to desorption, if none lies in the way of adsorption", "eV": {"r²SCAN+rVV10": -1.45, "optB88-vdW": -1.15, "rev-vdW-DF2": -1.1, "RPBE": 0.72}, "agreement": "The slab's 3 methods with dispersion agree on the sign, and span 0.35 eV, or 24% of r²SCAN+rVV10's value. RPBE, without dispersion, has the opposite sign to r²SCAN+rVV10."}, "relaxed_poses_above_the_lowest_in_r²SCAN+rVV10_eV": "0.00, 0.00, 0.02, 0.42, 0.42, 0.43. These are the relaxations' own energies, before any search for a lower magnetic state.", "held_by": "1 bond between its N and the face's Ru", "shortest_distances_Å": {"its N to the face's Ru": 2.35}, "its_most_stretched_bond": "Si–N, by 5%", "states": {"the surface alone": {"bonded_neighbours_Å": {"Ru49": "9 Ru at 2.57 to 2.70", "Ru52": "9 Ru at 2.57 to 2.70"}, "bader_charges_e": {"Ru49": -0.06, "Ru52": -0.06}, "work_function_eV": 5.15, "d_band_centres_from_the_fermi_level_eV": {"Ru49": -1.65, "Ru52": -1.65}, "dipole_e_Å": 0.02}, "the free molecule": {"bonded_neighbours_Å": {"Si65": "N79 1.73, C66 1.87, C70 1.87, C74 1.88", "H72": "C70 1.09", "N79": "C78 1.45, C80 1.45, Si65 1.73"}, "bader_charges_e": {"Si65": 3.02, "H72": -0.01, "N79": -1.51}, "homo_lumo_gap_eV": {"r²SCAN+rVV10": 4.76}}, "the bound molecule": {"bonded_neighbours_Å": {"Ru49": "N79 2.35, 9 Ru at 2.65 to 2.74", "Ru52": "9 Ru at 2.58 to 2.73", "Si65": "N79 1.82, C70 1.86, C74 1.86, C66 1.88", "H72": "C70 1.11", "N79": "C78 1.48, C80 1.48, Si65 1.82, Ru49 2.35"}, "bader_charges_e": {"Ru49": 0.08, "Ru52": -0.02, "Si65": 2.98, "H72": -0.01, "N79": -1.4, "sum over the atoms from the gas": 0.03}, "work_function_eV": 3.52, "dipole_e_Å": 0.92}}, "vibrations": {"method": "r²SCAN+rVV10, harmonic, with imaginary wavenumbers written as negative", "moving_atoms": "C5H15NSi", "zero_point_energy_less_the_reactants_eV": -0.02, "wavenumbers_per_cm": [3108, 3094, 3092, 3081, 3066, 3050, 3042, 3021, 3017, 2984, 2971, 2896, 2868, 2827, 2724, 1490, 1476, 1466, 1455, 1452, 1445, 1431, 1423, 1412, 1393, 1389, 1386, 1277, 1271, 1233, 1220, 1148, 1116, 1078, 1018, 906, 848, 839, 806, 755, 749, 697, 685, 655, 642, 588, 449, 380, 366, 337, 330, 315, 259, 241, 230, 207, 203, 181, 172, 129, 93, 78, 72, 55, 44, 42]}, "positions_Å": "Ru49 1.33 0.79 12.42; Ru52 2.70 -1.57 12.32; Si65 2.36 0.09 15.73; C66 1.80 0.08 17.52; H67 0.97 -0.61 17.69; H68 2.64 -0.27 18.13; H69 1.51 1.06 17.90; C70 2.52 -1.68 15.20; H71 3.01 -2.26 16.00; H72 3.23 -1.80 14.35; H73 1.58 -2.17 14.96; C74 3.96 1.02 15.64; H75 4.28 1.29 14.62; H76 4.76 0.39 16.05; H77 3.93 1.95 16.22; C78 -0.24 0.40 15.11; N79 1.08 0.94 14.75; C80 1.08 2.38 15.12; H81 -0.30 -0.67 14.90; H82 -1.03 0.92 14.53; H83 -0.47 0.58 16.17; H84 2.01 2.86 14.83; H85 0.92 2.51 16.20; H86 0.25 2.89 14.61"}, "reactions": [{"sort": "scission of one of its C–H bonds", "equation": "SiMe₃(NMe₂) → C₅H₁₄NSi* + H*, by C–H scission", "reacting_bonds": {"where_the_path's_search_began": "at a C bonded to three H and one Si, with the molecule's H brought to a Ru atom bonded to nine Ru, and its C to a Ru atom bonded to nine Ru", "bonds_to_break": ["C66–H67"], "pairs_that_the_search_drew_together": ["H67–Ru55", "C66–Ru51"]}, "outcome": "One saddle was found on the path. The product has a lower form, which a learned potential found and DFT relaxed, and the way to it wasn't calculated. The reaction energy is that form's.", "values": [{"quantity": "barrier, from the bound molecule to the highest saddle", "eV": {"r²SCAN+rVV10": 0.3, "optB88-vdW": 0.47, "rev-vdW-DF2": 0.34, "RPBE": 0.61}, "agreement": "The slab's 3 methods with dispersion span 0.17 eV, or 57% of r²SCAN+rVV10's value."}, {"quantity": "energy of the highest saddle, from the reactants apart", "eV": {"r²SCAN+rVV10": -1.16, "optB88-vdW": -0.69, "rev-vdW-DF2": -0.77, "RPBE": 1.33}, "agreement": "The slab's 3 methods with dispersion agree on the sign, and span 0.47 eV, or 41% of r²SCAN+rVV10's value. RPBE, without dispersion, has the opposite sign to r²SCAN+rVV10."}, {"quantity": "reaction energy with all the products on the surface, from the reactants apart", "eV": {"r²SCAN+rVV10": -2.25, "optB88-vdW": -1.68, "rev-vdW-DF2": -1.81, "RPBE": 0.3}, "agreement": "The slab's 3 methods with dispersion agree on the sign, and span 0.57 eV, or 25% of r²SCAN+rVV10's value. RPBE, without dispersion, has the opposite sign to r²SCAN+rVV10."}], "states": [{"state": "the path's start", "is": "a minimum", "energy_eV": -1.45, "lengths_Å": {"C66–H67": 1.11, "H67–Ru55": 3.78, "C66–Ru51": 2.94}, "bonded_neighbours_Å": {"Ru51": "9 Ru at 2.58 to 2.73", "Ru55": "N79 2.35, 9 Ru at 2.65 to 2.74", "C66": "H69 1.09, H68 1.10, H67 1.11, Si65 1.86", "H67": "C66 1.11"}, "bader_charges_e": {"Ru51": -0.03, "Ru55": 0.08, "C66": -0.8, "H67": -0.01, "sum over the atoms from the gas": 0.03}, "work_function_eV": 3.54, "dipole_e_Å": 0.91, "other_bonds_since_the_reactants": "Ru55–N79 formed"}, {"state": "the saddle", "is": "a saddle", "energy_eV": -1.16, "lengths_Å": {"C66–H67": 1.45, "H67–Ru55": 4.05, "C66–Ru51": 2.3}, "imaginary_wavenumber_per_cm": 879, "bonded_neighbours_Å": {"Ru51": "H67 1.71, C66 2.30, 9 Ru at 2.63 to 2.74", "Ru55": "N79 2.27, 9 Ru at 2.63 to 2.74", "C66": "H69 1.10, H68 1.10, Si65 1.85, Ru51 2.30", "H67": "Ru51 1.71"}, "bader_charges_e": {"Ru51": 0.07, "Ru55": 0.1, "C66": -0.96, "H67": -0.02, "sum over the atoms from the gas": -0.15}, "work_function_eV": 3.6, "dipole_e_Å": 0.87, "other_bonds_since_the_reactants": "Ru55–N79 formed"}, {"state": "the path's end", "is": "a minimum", "energy_eV": -1.61, "lengths_Å": {"C66–H67": 2.28, "H67–Ru55": 4.39, "C66–Ru51": 2.17}, "bonded_neighbours_Å": {"Ru51": "H67 1.92, C66 2.17, 9 Ru at 2.64 to 2.80", "Ru55": "N79 2.27, 9 Ru at 2.62 to 2.74", "C66": "H69 1.10, H68 1.10, Si65 1.82, Ru51 2.17", "H67": "Ru52 1.80, Ru63 1.80, Ru51 1.92"}, "bader_charges_e": {"Ru51": 0.18, "Ru55": 0.11, "C66": -1.04, "H67": -0.24, "sum over the atoms from the gas": -0.47}, "work_function_eV": 3.78, "dipole_e_Å": 0.77, "other_bonds_since_the_reactants": "Ru51–H67, Ru52–H67, Ru55–N79 and Ru63–H67 formed"}, {"state": "the settled product", "bonded_neighbours_Å": {"Ru51": "H69 1.91, C66 2.28, 9 Ru at 2.58 to 2.74", "Ru55": "N79 2.31, 9 Ru at 2.64 to 2.74", "C66": "H68 1.12, H69 1.16, Si65 1.87, Ru50 2.18, Ru51 2.28, Ru62 2.44", "H67": "Ru63 1.87, Ru58 1.90, Ru59 1.91"}, "bader_charges_e": {"Ru51": 0.05, "Ru55": 0.11, "C66": -1.1, "H67": -0.3}, "work_function_eV": 3.7, "dipole_e_Å": 0.82}], "vibrations_at_its_top": {"method": "r²SCAN+rVV10, harmonic, with imaginary wavenumbers written as negative", "moving_atoms": "C5H15NSi", "zero_point_energy_less_the_reactants_eV": -0.15, "wavenumbers_per_cm": [3104, 3087, 3086, 3047, 3042, 3036, 3018, 3013, 2995, 2990, 2986, 2928, 2893, 2688, 1608, 1485, 1472, 1458, 1457, 1450, 1442, 1431, 1426, 1402, 1374, 1363, 1276, 1266, 1227, 1159, 1119, 1088, 1076, 1036, 1021, 910, 827, 803, 776, 734, 720, 688, 663, 636, 601, 490, 459, 369, 350, 335, 325, 319, 307, 255, 235, 216, 207, 180, 159, 148, 145, 104, 74, 58, 49, -879]}, "positions_Å": {"the saddle": "Ru51 -1.36 5.46 12.39; Ru55 1.36 5.47 12.39; Si65 -0.09 4.85 15.31; C66 -1.59 5.71 14.66; H67 -2.47 6.04 13.56; H68 -2.43 5.21 15.15; H69 -1.59 6.74 15.03; C70 -0.10 2.99 15.17; H71 -1.12 2.62 15.30; H72 0.52 2.57 15.97; H73 0.31 2.49 14.26; C74 -0.09 5.19 17.17; H75 0.81 4.84 17.68; H76 -0.94 4.65 17.61; H77 -0.23 6.24 17.40; C78 1.62 6.93 15.12; N79 1.45 5.53 14.65; C80 2.61 4.76 15.16; H81 0.76 7.54 14.84; H82 2.52 7.36 14.67; H83 1.75 6.96 16.21; H84 2.56 3.72 14.81; H85 2.65 4.78 16.25; H86 3.54 5.20 14.77", "the settled product": "Ru50 -0.03 3.13 12.33; Ru51 -1.37 5.45 12.30; Ru55 1.37 5.45 12.40; Ru58 -5.41 3.09 12.32; Ru59 4.05 5.47 12.31; Ru62 -2.68 3.11 12.32; Ru63 -4.06 5.48 12.31; Si65 0.26 4.03 15.25; C66 -1.14 3.95 14.01; H67 -5.37 4.67 13.39; H68 -2.00 3.37 14.44; H69 -1.50 5.05 14.16; C70 1.26 2.49 15.57; H71 1.74 2.55 16.56; H72 2.02 2.27 14.82; H73 0.57 1.64 15.58; C74 -0.49 4.50 16.91; H75 -1.18 5.34 16.84; H76 0.27 4.74 17.66; H77 -1.04 3.64 17.28; C78 0.81 6.72 15.19; N79 1.32 5.42 14.71; C80 2.68 5.27 15.28; H81 -0.21 6.90 14.84; H82 1.44 7.53 14.81; H83 0.82 6.77 16.29; H84 3.14 4.34 14.94; H85 2.64 5.28 16.38; H86 3.31 6.10 14.95"}}, {"sort": "scission of its Si–NMe₂ bond", "equation": "SiMe₃(NMe₂) → SiMe₃* + NMe₂*", "reacting_bonds": {"where_the_product's_search_began": "with only the ligand brought to a Ru atom bonded to nine Ru", "bonds_to_break": ["Si65–N79"], "pairs_that_the_search_drew_together": ["N79–Ru54"]}, "outcome": "No path for this step was found, so the barrier is unknown. The search ended thus: “The search with the potential found no path.” The product is the lowest that a separate search with the potential found, relaxed by DFT. The product has a lower form, which a learned potential found and DFT relaxed, and the way to it wasn't calculated. The reaction energy is that form's.", "doubts": ["Some of these results are doubtful; see the notes after them."], "values": [{"quantity": "reaction energy with all the products on the surface, from the reactants apart", "eV": {"r²SCAN+rVV10": -2.14, "optB88-vdW": -1.57, "rev-vdW-DF2": -1.72, "RPBE": 0.42}, "agreement": "The slab's 3 methods with dispersion agree on the sign, and span 0.57 eV, or 27% of r²SCAN+rVV10's value. RPBE, without dispersion, has the opposite sign to r²SCAN+rVV10."}], "states": [{"state": "the settled product", "bonded_neighbours_Å": {"Ru54": "N79 2.15, 9 Ru at 2.57 to 2.77", "Si65": "C70 1.89, C74 1.92, C66 1.92, Ru57 2.43, Ru62 2.69, Ru58 2.69", "N79": "C80 1.46, C78 1.46, Ru54 2.15, Ru50 2.15"}, "bader_charges_e": {"Ru54": 0.15, "Si65": 2.19, "N79": -1.05}, "work_function_eV": 3.81, "dipole_e_Å": 0.75}], "notes_on_the_results": {"doubts": ["In the surface after the step the molecule comes within 1.4 Å of its periodic image, so the values are those of a crowded layer."]}}], "rates": {"about": "Rates are by transition-state theory, from each named method's energies on r²SCAN+rVV10's structures, with a value for each temperature. The spread is the range of the methods' logarithms. rev-vdW-DF2 and optB88-vdW are close kin, so their agreement shows little. Gases are ideal, with their translation, rigid rotation, symmetry number and spin. Calculated vibrations are r²SCAN+rVV10's harmonic ones, of the whole molecule and of the surface's light atoms that it engages. A small imaginary one counts as real, and any under 50 cm⁻¹ is raised to that. Estimated vibrations come from a rule of ours, which turns a gas's rigid motions into soft vibrations and is fitted to calculated ones, so their prefactors are only typical ones. On 919 calculated states, most of them outside that fit, it misses the free energy's thermal part by 12% on average (about 13-fold in a rate at 280 °C), and by far more with bulky ligands, so it's shifted to match a like calculated state where there is one. Every site is taken to cover 0.2 nm², to match the calculated one, to ignore its neighbours and to trap each molecule that strikes it while it's empty. Desorption follows from that by detailed balance. “At once” marks a constant over kT/h, about 10¹³ s⁻¹, where this theory fails and no spread is given. A reaction's rate is how fast an unreacted site is converted for good, if that were its only reaction. A product can fall back until its by-product leaves, or until a further step uses it up, which is assumed to take a second. Only the time that a site spends unreacted is counted, so a rate can exceed that step's. An H atom that splits off an arriving molecule on a metal is assumed not to return. The rate includes the wait for a molecule, so it can't exceed the collisions, and methods that all reach that limit may still differ on the barrier. Tunnelling, other conformers and a weakly bound molecule's free gliding are left out, so the spread isn't the whole error. These are single steps on an ideal face, and not rates of growth.", "celsius": [150, 250, 350, 450], "gas_pressure_Pa": 10, "log10_collisions_with_a_site_per_second": [4.4, 4.3, 4.3, 4.3], "the_whole_molecule": {"vibrations": "calculated", "entropy_of_adsorption_J_per_mol_K_at_250_C_and_1_bar": -203, "desorption": {"log10_prefactor_per_second_at_250_C": 18.7, "arrhenius_activation_energy_eV_at_250_C": {"r²SCAN+rVV10": 1.42, "rev-vdW-DF2": 1.07, "optB88-vdW": 1.12}, "log10_rate_constant_per_second": {"r²SCAN+rVV10": [1.7, 5.0, 7.2, 8.7], "rev-vdW-DF2": [5.9, 8.4, 10.0, 11.2], "optB88-vdW": [5.3, 7.9, 9.6, 10.8], "spread": [4.2, 3.4, 2.8, 2.5]}}, "log10_share_of_sites_taken_if_it_did_not_react": {"r²SCAN+rVV10": [0.0, -0.8, -2.9, -4.5], "rev-vdW-DF2": [-1.6, -4.1, -5.7, -6.9], "optB88-vdW": [-1.0, -3.6, -5.3, -6.6], "spread": [1.6, 3.3, 2.8, 2.4]}}, "reactions": [{"equation": "SiMe₃(NMe₂) → C₅H₁₄NSi* + H*, by C–H scission", "note": "By r²SCAN+rVV10 at 350 °C its H could return within a second, so its rate holds only if that H is carried off.", "vibrations": "calculated", "over_its_transition_state_from_the_bound_molecule": {"log10_prefactor_per_second_at_250_C": 12.0, "arrhenius_activation_energy_eV_at_250_C": {"r²SCAN+rVV10": 0.18, "rev-vdW-DF2": 0.22, "optB88-vdW": 0.35}, "log10_rate_constant_per_second": {"r²SCAN+rVV10": [9.8, 10.2, 10.5, 10.7], "rev-vdW-DF2": [9.4, 9.9, 10.2, 10.5], "optB88-vdW": [7.8, 8.6, 9.1, 9.5], "spread": [2.0, 1.6, 1.4, 1.2]}}, "log10_reverse_rate_constant_per_second": {"r²SCAN+rVV10": [0.4, 2.9, 4.7, 5.9], "rev-vdW-DF2": [0.9, 3.4, 5.0, 6.2], "optB88-vdW": [1.6, 3.9, 5.5, 6.6], "spread": [1.2, 1.0, 0.8, 0.7]}, "log10_chance_that_a_colliding_molecule_reacts_before_it_leaves": {"r²SCAN+rVV10": [0.0, 0.0, 0.0, 0.0], "rev-vdW-DF2": [0.0, 0.0, -0.2, -0.8], "optB88-vdW": [0.0, -0.1, -0.6, -1.3], "spread": [0.0, 0.1, 0.6, 1.3]}, "log10_rate_per_site_per_second_if_it_were_the_only_reaction": {"r²SCAN+rVV10": [4.4, 4.3, 4.3, 4.3], "rev-vdW-DF2": [4.4, 4.3, 4.1, 3.4], "optB88-vdW": [4.4, 4.2, 3.7, 2.9], "spread": [0.0, 0.1, 0.6, 1.4]}}, {"equation": "SiMe₃(NMe₂) → SiMe₃* + NMe₂*", "note": "No path was found, so it has no rate."}]}, "run_times": ["placing of the adsorbate's starts, by geometry alone: 3 s on 4 vCPUs (AMD EPYC).", "relaxations with a learned potential, and not DFT, 2 runs (86 atoms): 1 to 27 s each on one shared H100.", "anneals by molecular dynamics, and relaxations with a learned potential, and not DFT, 3 runs (86 atoms): 33 to 63 s each on one shared H100.", "search for poses with the learned potential PET-MAD-S 1.6.0 and D3 (86 atoms): 1,279 s on 16 vCPUs (AMD EPYC).", "r²SCAN+rVV10 relaxation, with the learned potential PET-MAD choosing the steps, 10 runs (64 to 86 atoms): 88 to 354 s each on 16 vCPUs (AMD EPYC).", "r²SCAN+rVV10 single point, with a search for lower electronic states, 9 runs (64 to 86 atoms): 575 to 902 s each on 16 vCPUs (AMD EPYC, Intel Xeon).", "r²SCAN+rVV10 relaxation of a molecule in the DFT code, with the learned potential PET-MAD choosing the steps (22 atoms): 38 s on 8 vCPUs (AMD EPYC).", "r²SCAN+rVV10 single point of a molecule in the DFT code, with a search for lower electronic states (22 atoms): 36 s on 8 vCPUs (AMD EPYC).", "search for the step's paths with the learned potential PET-MAD and D3(BJ), 2 runs (86 atoms): 1,627 to 7,727 s each on 16 vCPUs (AMD EPYC).", "r²SCAN+rVV10 search for saddles and their ends in the DFT code, with the learned potential PET-MAD choosing the steps (86 atoms): 2,387 s on 16 vCPUs (AMD EPYC).", "rev-vdW-DF2 single point, with a search for lower electronic states, 5 runs (64 to 86 atoms): 237 to 338 s each on 16 vCPUs (AMD EPYC).", "optB88-vdW single point, with a search for lower electronic states, 5 runs (64 to 86 atoms): 221 to 453 s each on 16 vCPUs (AMD EPYC, Intel Xeon).", "RPBE single point, with a search for lower electronic states, 5 runs (64 to 86 atoms): 198 to 369 s each on 16 vCPUs (AMD EPYC).", "rev-vdW-DF2 single point of a molecule in the DFT code, with a search for lower electronic states (22 atoms): 27 s on 8 vCPUs (AMD EPYC).", "optB88-vdW single point of a molecule in the DFT code, with a search for lower electronic states (22 atoms): 24 s on 8 vCPUs (AMD EPYC).", "RPBE single point of a molecule in the DFT code, with a search for lower electronic states (22 atoms): 15 s on 8 vCPUs (AMD EPYC).", "rev-vdW-DF2 single points on 3 structures in the DFT code, with a search for lower electronic states (86 atoms): 757 s on 16 vCPUs (AMD EPYC).", "optB88-vdW single points on 3 structures in the DFT code, with a search for lower electronic states (86 atoms): 959 s on 16 vCPUs (AMD EPYC).", "RPBE single points on 3 structures in the DFT code, with a search for lower electronic states (86 atoms): 780 s on 16 vCPUs (AMD EPYC).", "search for the lowest product with the learned potential PET-MAD and D3(BJ) (86 atoms): 386 s on 16 vCPUs (AMD EPYC).", "r²SCAN+rVV10 search near a path's top in the DFT code, with the learned potential PET-MAD choosing the steps (86 atoms): 1,183 s on 16 vCPUs (AMD EPYC).", "r²SCAN+rVV10 force constants by finite differences in the DFT code, 6 runs (86 atoms): 2,458 to 4,080 s each on 16 vCPUs (AMD EPYC).", "r²SCAN+rVV10 force constants by finite differences in the DFT code (22 atoms): 1,002 s on 8 vCPUs (AMD EPYC)."]}